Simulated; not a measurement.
{"film": "amorphous Ga–Zn oxide (Ga:Zn = 1:5)", "defect": "one added H", "method": "Plane-wave PAW DFT in VASP 6.6.1, with the potentials In_d, Ga_d_GW, Zn, O and H, at 450 eV, in a periodic amorphous cell of about 72 metal atoms, made self-consistent at the one k-point (¼, ¼, ¼). Each run begins with a rough one in PBEsol, which in a charged cell gives a BRMIX warning, as it starts from neutral atoms. Every run is a single point at a structure that r²SCAN relaxed in our DFT code, in a cell that a learned potential had quenched. A defect's structure is a minimum from a search about one site. It needn't be the lowest there, nor its charge the stable one. The cell has one defect for about 100 O, and a uniform background cancels any charge. Its O are matched to the perfect film's by the least movement, which also names any vacant site, and a distance from the defect is from the nearest of that site and its H. r²SCAN and LAK are meta-GGAs, and HSE06 is a screened hybrid. A shift is a core electron's binding energy, as XPS sees it, less its element's mean in the perfect cell. An initial-state shift has no hole, and is that of the depth of r²SCAN's 1s level, for the metals too. A shift with the hole comes from the cost in total energy of taking an electron from one atom's O 1s, In 3d, Ga 2p or Zn 2p shell and out of the cell, while the valence electrons relax, without spin, and the atoms and the other core electrons are held. That cost less the 1s level's depth is set against its mean over eight O, or two atoms of that metal, drawn at random from the perfect cell, and the difference is added to the initial-state shift. A defect's cell is aligned with the perfect one on the levels of the half of the atoms that lie furthest from the defect. The atoms described are any hydroxyl's O, the nearest metal to any H on metal and, where electrons are trapped, the nearby metal or pair of metals whose spheres gain most s electrons in r²SCAN. Beside an H, those must also match the metals that hold the electrons in our DFT code. If that leaves no O or no metal, the most changed one is added, which is that within 4 Å whose 1s level the defect moves most, up or down. In, Ga and Zn count as bonded to O within 2.65, 2.35 and 2.5 Å, and to H within 2.45, 2.2 and 2.25, and H to O within 1.3.", "film's_making": "The film is modelled by 7 cubic, periodic and stoichiometric cells of 150 atoms, with no surface and no hydrogen of their own. A learned potential cooled each from a melt, at 30 K/ps from 1,900 to 700 K, at no pressure. Most compositions were cooled more slowly, but those like this one then tend to crystallise. 1 more of this film's cells was dropped for beginning to crystallise. r²SCAN relaxed the cells to zero pressure, though a cube keeps a shear stress of about 1 GPa, and aged them: it put a vacancy (neutral, and +2) or a proton at each O, or a hydride beside each metal atom, relaxed, undid that and relaxed again, and kept any form that was over 0.04 eV lower with no O–O or metal–metal bond. A wider search can still find lower ones. A sputtered or ALD film isn't made so, and its structure may differ.", "known_errors": "An initial-state shift can have the wrong sign beside a defect: in our first 450 or so defects, r²SCAN's hole added 0.4 to 1.0 eV at a hydroxyl, and took 0.3 to 1.0 eV from a metal with trapped electrons, 0.2 ± 0.1 from a hydride's metal and 0.1 ± 0.2 from an O beside a vacancy. Beside a charged defect that was alone, with no free carriers, the shifts would be roughly 0.2 eV higher for each positive charge and lower for each negative one, which can be 100% of them, and that isn't added. The few drawn atoms leave the zero of the shifts with a hole unsure by about 0.04 eV, or 8% of a shift of 0.5 eV. In five defects' cells, a cutoff of 600 eV or four k-points moved r²SCAN's shifts by at most 0.01 eV, or 2% of their mean size. Between gases, such shifts were within about 5% of those of PySCF with all electrons, though each metal had only two or three gases. No larger cell was tried, and no second code has repeated a film.", "lab_check": "Against hydroxyls' measured O 1s shifts in eight crystalline hydroxides and oxyhydroxides, r²SCAN's were 14% (0.16 eV) off on average, mostly too small, which passes our bar of 25%. LAK's and HSE06's were 12% off. In amorphous InGaZnO₄, ZnGa₂O₄ and ZnAl₂O₄, seven separations of O 1s from a metal's line, less the same in that metal's own oxide, were 92% (0.23 eV) off in r²SCAN, which misses that bar, though the sources themselves scatter by 0.1 to 0.3 eV. The shifts of metal–metal bonds in GaSe and InSe had the right sign and were 33% too small, but are too few for a test. No shift at a vacancy or a hydride was checked.", "series": "XPS shifts: added H atoms in amorphous Ga–Zn oxide (Ga:Zn = 1:5)", "cell": {"name": "cell 2, site 142", "atoms_with_no_defect": "Ga12 Zn60 O78", "side_Å": 12.43, "film's_density_g/cm³": 5.27}, "charge": "+1", "hydrogen_is": "a hydroxyl", "atoms_within_4_Å_of_the_defect_or_described_below,_by_their_numbers_in_this_cell,_xyz_in_Å": "H 150: 0.00 0.00 0.00; O 103: 0.86 0.43 0.06; O 114: -1.27 1.24 -1.49; Zn 57: 0.25 2.22 -0.65; Zn 12: 1.56 -0.18 -1.85; O 131: 0.20 -1.51 -1.94; O 144: -1.05 -2.15 0.74; Zn 18: 1.78 -0.54 1.71; Zn 39: 0.48 -2.60 -0.37; Zn 36: -1.44 -0.63 2.17; O 78: 0.15 0.17 2.87; Zn 40: -1.34 -0.48 -2.56; O 142: -2.86 0.07 1.04; Zn 29: -2.76 1.50 -0.26; O 145: 1.99 -2.34 0.73; Zn 55: -2.75 -1.59 -0.12; Zn 38: 0.03 2.00 2.69; O 138: 0.51 3.11 1.18; O 111: 3.24 0.58 -1.53; O 98: 0.94 0.47 -3.65; O 82: 3.50 0.36 1.48; O 104: -2.91 -1.65 -2.08", "about_this_form": ["The film doesn't go back once this defect is undone, so its changes include a lasting rearrangement."], "atoms": [{"line": "O 1s of atom 103", "is": "a hydroxyl's O", "neighbours_(and_how_many_O_each_metal_has)": "Zn at 2.02 Å (4 O), Zn at 2.11 Å (5 O), Zn at 2.12 Å (4 O); H at 0.968 Å", "from_the_defect_Å": 0.97, "in_the_perfect_film": "Zn at 1.93 Å (4 O), Zn at 1.96 Å (4 O), Zn at 2.06 Å (5 O), Zn at 2.07 Å (5 O)", "moved_from_there_Å": 0.75, "initial-state_shift_in_r²SCAN_eV": 0.6, "of_which_the_change_from_the_perfect_film_eV": 1.17, "shift_with_the_hole_eV": {"r²SCAN": 1.29, "LAK": 1.42, "HSE06": 1.29}}, {"line": "Zn 2p of atom 57", "is": "the most changed metal within 4 Å", "neighbours": "O at 1.93, 1.99, 2.02 and 2.05 Å; nearest metal Zn at 2.96 Å", "from_the_defect_Å": 2.33, "in_the_perfect_film": "O at 1.93, 1.98, 2.01 and 2.05 Å; nearest metal Zn at 2.81 Å", "moved_from_there_Å": 0.1, "initial-state_shift_in_r²SCAN_eV": 0.36, "of_which_the_change_from_the_perfect_film_eV": 0.37, "shift_with_the_hole_eV": {"r²SCAN": 0.33, "LAK": 0.38, "HSE06": 0.31}}], "other_atoms_within_4_Å": {"columns": "the atom (and its neighbours), its distance from the defect in Å, its initial-state shift in r²SCAN, and the change in that from the perfect film, in eV", "rows": ["O 114 (Zn4) 2.31 -0.27 -0.09", "Zn 12 (4 O) 2.42 0.04 0.03", "O 131 (Zn4) 2.47 -0.18 0.02", "O 144 (GaZn3) 2.51 0.15 -0.01", "Zn 18 (5 O) 2.52 -0.45 -0.06", "Zn 39 (4 O) 2.67 -0.32 0.02", "Zn 36 (4 O) 2.68 0.24 0.07", "O 78 (Zn4) 2.88 0.34 -0.07", "Zn 40 (4 O) 2.93 -0.01 -0.11", "O 142 (Zn4) 3.04 0.36 -0.02", "Zn 29 (4 O) 3.15 -0.19 -0.01", "O 145 (Zn4) 3.16 -0.34 -0.19", "Zn 55 (4 O) 3.18 0.07 -0.04", "Zn 38 (3 O) 3.36 0.58 -0.07", "O 138 (GaZn3) 3.37 0.77 0.12", "O 111 (GaZn2, was GaZn3) 3.63 -0.20 -0.51", "O 98 (Zn4) 3.80 -0.43 -0.10", "O 82 (GaZn2, was GaZn3) 3.82 -0.15 -0.17", "O 104 (GaZn3) 3.94 0.37 -0.11"]}, "initial-state_shifts_in_r²SCAN_of_the_cell's_77_O_other_than_a_hydroxyl's": {"mean_change_from_the_perfect_film_of_the_11_within_4_Å_eV": -0.1, "greatest_eV": {"here": 0.77, "at_the_same_sites_in_the_perfect_film": 0.71}, "number_over_+0.8_eV": {"here": 0, "at_the_same_sites_in_the_perfect_film": 0}}, "rough_addition_to_the_shifts_beside_the_defect_if_it_were_alone,_with_no_background_or_free_carriers,_as_a_point_charge_in_the_film's_calculated_static_permittivity_eV": 0.24, "mean_seconds_for_one_hole_on_16_vCPUs,_with_the_last_two_starting_from_r²SCAN's_orbitals": {"the start in PBEsol": 284, "r²SCAN": 328, "LAK": 422, "HSE06": 2700}, "run_times": ["r²SCAN ground state, with core levels and field gradients, in VASP, 2 runs (150 to 151 atoms): 541 to 571 s each on 16 vCPUs (AMD EPYC).", "single points with a core hole in r²SCAN, then LAK, then HSE06, in VASP, 2 runs (151 atoms): 3,387 to 4,086 s each on 16 vCPUs (AMD EPYC).", "LAK ground state, with core levels and field gradients, in VASP (151 atoms): 747 s on 16 vCPUs (AMD EPYC).", "HSE06 ground state, with core levels and field gradients, in VASP (151 atoms): 2,927 s on 16 vCPUs (Intel Xeon)."]}